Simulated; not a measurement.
{"formula": "SrYAuTe2Se", "space_group": "Cmcm", "property": "Bader charges", "method": {"name": "r²SCAN+rVV10, with Bader's analysis of the density", "program": "our DFT code", "known_error": "In our tests on over 100 crystals, our DFT code's and VASP's mean charges of an element differed by 0.01 e in the median, and by about 0.3 e at most, in perchlorates, where our DFT code's match a calculation with all the electrons."}, "notes": ["A Bader charge is not an oxidation state: in a salt it's usually smaller, and in an alloy it also counts how the atoms share the space.", "Our own script averages the atoms' charges, and gives any maximum of the density on a bond between two like atoms of a non-metal or metalloid to those atoms.", "The values leave out spin–orbit coupling.", "The remaining notes are on the crystal's structure and ground state.", "Without spin–orbit coupling, a narrow gap in r²SCAN+rVV10 of a compound of Sb, Te, Hg or Tl can be too wide as well as too narrow.", "With spin–orbit coupling a gap in r²SCAN+rVV10 is usually too narrow, so it needn't be nearer the real one than the gap without."], "structure": {"cell": {"a": 4.325, "b": 14.495, "c": 10.779}, "sites": [["Sr", "4c", 0, 0.2606, 0.25], ["Y", "4a", 0, 0, 0], ["Au", "4c", 0, 0.5267, 0.25], ["Te", "8f", 0, 0.3523, 0.5553], ["Se", "4c", 0, 0.9185, 0.25]], "relaxed_in": "r²SCAN+rVV10", "starting_structure": "a calculated one from the Open Quantum Materials Database"}, "values": {"mean_charges_e": {"Sr": 1.5, "Y": 1.9, "Au": -0.35, "Te": -1.01, "Se": -1.03}, "mean_basin_volumes_Å3": {"Sr": 19.9, "Y": 15.8, "Au": 25.0, "Te": 39.4, "Se": 29.5}}, "ground_state": {"method": "r²SCAN+rVV10", "program": "our DFT code", "energy_above_hull_meV_per_atom": 63, "magnetic_order": "none"}, "run_times": {"this_property": ["Our DFT code, r²SCAN+rVV10 single point with Bader charges (12 atoms, 120 k-points): 38 s on 4 vCPUs (AMD EPYC)."]}}